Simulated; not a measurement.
{"formula": "Ca3Au8Sn", "space_group": "R3m", "property": "Bader charges", "method": {"name": "r²SCAN, with Bader's analysis of the density", "program": "our DFT code", "known_error": "In our tests on over 100 crystals, our DFT code's and VASP's mean charges of an element differed by 0.01 e in the median, and by about 0.3 e at most, in perchlorates, where our DFT code's match a calculation with all the electrons."}, "notes": ["Sites are numbered by element in the order of the structure's list, and are given only where an element's atoms differ by 0.05 e or more.", "A Bader charge is not an oxidation state: in a salt it's usually smaller, and in an alloy it also counts how the atoms share the space.", "Our own script averages the atoms' charges, and gives any maximum of the density on a bond between two like atoms of a non-metal or metalloid to those atoms.", "Electrons between the atoms, as in an electride, count as an atom's unless the density has a maximum there.", "The values leave out spin–orbit coupling."], "values": {"mean_charges_e": {"Ca": 1.44, "Au": -0.55, "Sn": 0.05}, "charges_of_unlike_sites_e": {"Au1": -0.49, "Au2": -0.59, "Au3": -0.57, "Au4": -0.53}, "mean_basin_volumes_Å3": {"Ca": 13.9, "Au": 23.0, "Sn": 26.1}}, "structure": {"cell": {"a": 5.593, "c": 27.901}, "sites": [["Ca", "3a", 0, 0, 0], ["Ca", "3a", 0, 0, 0.129], ["Ca", "3a", 0, 0, 0.5147], ["Au", "3a", 0, 0, 0.3188], ["Au", "3a", 0, 0, 0.8186], ["Au", "9b", 0.1652, 0.8348, 0.404], ["Au", "9b", 0.1683, 0.8317, 0.9001], ["Sn", "3a", 0, 0, 0.6366]], "relaxed_in": "r²SCAN", "starting_structure": "a calculated one from the Alexandria database"}, "ground_state": {"method": "r²SCAN", "program": "our DFT code", "energy_above_hull_meV_per_atom": 85, "magnetic_order": "none"}, "run_times": {"this_property": ["Our DFT code, r²SCAN single point with Bader charges (12 atoms, 392 k-points): 80 s on 4 vCPUs (Intel Xeon)."]}}